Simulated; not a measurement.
{"formula": "BaYCuS3", "space_group": "Cmcm", "property": "vacancy", "of": {"defect": "Y vacancy", "charge": 0}, "method": {"name": "r²SCAN supercell, relaxed in a fixed cell", "program": "dft", "known_error": "In 25 pure metals the vacancy's energy was 0.3 eV from the measured one on average and up to 1.1 eV off, and five vacancies other than O's in compounds with a gap were 0.2 to 1.1 eV too low; no alloy or metallic compound was checked, and of magnetic compounds only two oxides, whose O vacancies were 0.3 and 0.9 eV too high."}, "notes": ["It is in a supercell of 60 atoms that repeats every 10.2 Å.", "In the compound the chemical potential of Y is at most its element's, and wherever it is lower, the vacancy costs less by as much.", "This functional tends to spread holes that may really be localised, with a distortion and a deep level, and no starting structure was made to localise a single one.", "Only the neutral defect was calculated, though in a crystal with a gap a charged one may cost less.", "The remaining notes are on the crystal's structure and ground state.", "r²SCAN puts Cu's and Ag's filled d levels too high, so such a compound's gap is typically 0.6 to 1.1 eV too narrow, and can close."], "caution": "Some of these results are doubtful; see the notes after them.", "structure": {"cell": {"a": 4.012, "b": 13.524, "c": 10.242}, "sites": [["Ba", "4c", 0, 0.256, 0.25], ["Y", "4a", 0, 0, 0], ["Cu", "4c", 0, 0.5322, 0.25], ["S", "4c", 0, 0.9347, 0.25], ["S", "8f", 0, 0.3687, 0.5644]], "relaxed_in": "r²SCAN", "starting_structure": "a calculated one from the Materials Project"}, "values": {"formation_energy_with_its_atom_put_in_its_element_eV": 8.35, "the_same_with_no_atom_moved_eV": 9.04, "element_as": "hcp Y (space group P6_3/mmc, ferromagnetic in r²SCAN, unlike the real metal; the moments lower that metal by about 40 meV per Y atom)", "change_of_net_moment_muB": null}, "ground_state": {"method": "r²SCAN", "program": "dft", "energy_above_hull_meV_per_atom": 0, "magnetic_order": "none"}, "notes_on_the_results": {"notes": ["Relaxing moves the nearest atoms: 6 S by between 0.09 Å inwards and 0.19 Å outwards.", "It has a moment of 1.53 μB. This cell's electrons don't divide between the spins in whole numbers, as a lone defect's would, so its moment is unsure. The crystal's gap in r²SCAN is 1.41 eV, and the vacancy leaves 3.0 holes in the valence band or near it. Electrons or holes crowd the band of so small a cell, and an estimate of that, 0.18 eV, has been taken off the energy. Even so, the vacancy's energy can lie 0.5 eV from a lone one's.", "A learned potential (PET-OMat) gave DFT its first guess, and found no other low minimum by pushing the atoms around this vacancy. Six further starting structures for DFT had a new bond between two of the vacancy's anions, or one anion moved into the empty site. Those gave no clearly lower form. Also relaxed: the same site from a starting structure with bonded anions, 0.76 eV higher (its largest move is S's 0.85 Å and its shortest new contact is S–S at 2.16 Å); the same site from a starting structure with bonded anions, 1.02 eV higher (its largest move is S's 1.10 Å and its shortest new contact is S–S at 2.21 Å); the same site from a starting structure with bonded anions, 1.29 eV higher (its largest move is S's 0.90 Å and its shortest new contact is S–S at 2.22 Å). A hybrid might put the form with bonded anions lowest, since a functional without exact exchange favours holes that are spread out. HSE with 34.5% exact exchange and spin–orbit coupling puts the Te–Te pair of CdTe's Cd vacancy 0.52 eV under the tetrahedral form (Kavanagh et al., arXiv:2103.00984)."]}, "run_times": {"this_property": ["The learned potential PET-OMat, relaxations of a supercell with a vacancy (59 atoms, 1 defect position): 35 s on 16 vCPUs (AMD EPYC).", "r²SCAN relaxation in a fixed cell, 12 runs (6 k-points): from 18 s (59 atoms, 4 steps) to 68 s (59 atoms, 15 steps) on 16 vCPUs (AMD EPYC), summing to 8.7 min.", "r²SCAN single point, 20 runs (59 atoms, spin-polarised): from 26 s to 56 s (both of those: 6 k-points) on 16 vCPUs (AMD EPYC), summing to 14 min.", "r²SCAN single point, 2 runs (12 atoms): 8 s (30 k-points) and 20 s (80 k-points) on 4 vCPUs (Intel Xeon).", "Together these used 6.2 vCPU-hours.", "Its runs, timed or not, include those on the perfect crystal, but not any shared ones behind its element's energy."]}}